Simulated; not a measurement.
{"formula": "Li2SiO3", "space_group": "Cmc2_1", "property": "the gap and the moments in a hybrid functional", "method": {"name": "a hybrid functional, starting from the crystal as relaxed in r²SCAN", "program": "dft", "settings": {"hybrid": "r2SCANh"}, "run_in": "r²SCANh", "as_run": ["The DFT code calculated the crystal as relaxed in r²SCAN, with no atom moved, in r²SCANh, which has 10% exact exchange at every range, with the rest of exchange and correlation from r²SCAN."], "in_general": "Bands and any moments are made self-consistent in the hybrid from the ground state's magnetic order, with atoms held and without spin–orbit coupling. The less a crystal screens, the more exact exchange it needs. In our tests against 125 nonmagnetic solids' measured gaps, HSE06 was mostly nearer where PBE0 gave under 5 eV, which averaged 0.5 too wide. PBE0 was nearer above. Beyond 6.5 eV both fell short. The DFT code gives the levels and the moments, and our own scripts find the band edges among them."}, "notes": ["The DFT code calculated the crystal as relaxed in r²SCAN, with no atom moved, in r²SCANh, which has 10% exact exchange at every range, with the rest of exchange and correlation from r²SCAN."], "structure": {"cell": {"a": 9.354, "b": 5.364, "c": 4.665}, "sites": [["Li", "8b", 0.1741, 0.1562, 0], ["Si", "4a", 0, 0.3282, 0.4959], ["O", "4a", 0, 0.3844, 0.8503], ["O", "8b", 0.1452, 0.1902, 0.4127]], "relaxed_in": "r²SCAN", "starting_structure": "a measured one from the Crystallography Open Database"}, "values": {"band_gap_by_r²SCANh_in_eV": 6.97}, "notes_on_the_results": {"notes": ["Band gap (r²SCANh): 6.97 eV, indirect, from the zone-boundary point k = (0, 0, 0.5) to Γ. The least direct gap is 7.28 eV, at Γ. r²SCAN's own gap is 6.07 eV, and its least direct gap is 6.37 eV. Here k is in the reciprocal axes of the conventional cell."]}, "run_times": {"this_calculation": ["r²SCANh single point with band energies (12 atoms, 48 k-points, bands at 4 k-points): 22 s on 16 vCPUs (Intel Xeon)."]}}